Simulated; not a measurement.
{"formula": "K6NiCl8", "space_group": "Fm-3m", "property": "electric field gradients and quadrupole couplings", "method": {"name": "r²SCAN+U+rVV10 (U = 2.4 eV on Ni)", "program": "dft", "known_error": "In our tests on 74 crystals, none a known magnet or with a U, 83 quadrupole couplings lay typically 10% from the measured ones, but small ones can be far off, and in four salts with nearly degenerate d orbitals Fe's Mössbauer splittings were mostly 1.6 to 3 times too large."}, "notes": ["The gradients are for atoms at rest. Vzz is the tensor's principal value of largest size. A coupling is the size of eQVzz/h, for the isotope's tabulated quadrupole moment Q (Stone, IAEA, INDC(NDS)-0833, 2021). A site's number counts its element's sites in the structure's order.", "The gradients are those of the magnetic state, whose order, uneven filling of the orbitals or slight distortion can give a site a gradient or an asymmetry that the structure's symmetry forbids. Where it makes a site's atoms differ, the largest is given. An NQR line leaves out the hyperfine field of that order, which would split it.", "The remaining notes are on the crystal's structure and ground state.", "In our tests on five chlorides and bromides, the gap in r²SCAN with a U was up to 1.5 eV too narrow.", "r²SCAN+U+rVV10 can choose the wrong magnetic order, or give one to a crystal that really has none."], "caution": "The crystal's structure or ground state is in some doubt; see the notes after the results.", "structure": {"cell": {"a": 12.231}, "sites": [["K", "24d", 0, 0.25, 0.25], ["Ni", "4a", 0, 0, 0], ["Cl", "8c", 0.25, 0.25, 0.25], ["Cl", "24e", 0.2024, 0, 0]], "relaxed_in": "r²SCAN+U+rVV10 (U = 2.4 eV on Ni)", "starting_structure": "a calculated one, made by putting other elements into a structure from the Materials Project or the Crystallography Open Database and relaxing it with the learned potential PET-OMat"}, "values": {"sites": {"K": {"Vzz_1e21_V_per_m2": 1.82, "asymmetry": 0.59, "isotope": "39K", "quadrupole_coupling_size_MHz": 2.66, "highest_NQR_line_MHz": 1.4}, "Ni": {"Vzz_1e21_V_per_m2": 0.0}, "Cl1": {"Vzz_1e21_V_per_m2": 0.0}, "Cl2": {"Vzz_1e21_V_per_m2": 7.44, "asymmetry": 0.0, "Vzz_axis": "along ⟨100⟩ (towards a neighbouring Ni)", "isotope": "35Cl", "quadrupole_coupling_size_MHz": 14.7, "highest_NQR_line_MHz": 7.35}}}, "ground_state": {"method": "r²SCAN+U+rVV10", "program": "dft", "energy_above_hull_meV_per_atom": 32, "magnetic_order": "ferromagnetic", "kind_of_order_is_decided_in_this_method": false}, "notes_on_the_results": {"notes": ["By Löwdin's projections, Cl2's p orbital along the axis of Vzz holds 1.85 electrons, and the two across it 1.95 each on average. These counts move charge from anions to cations, so they compare only between sites with like neighbours, and to about 0.03 electron. In our tests an imbalance of under 0.2 electron followed the gradient poorly.", "The remaining notes are on the crystal's structure and ground state.", "The magnetic order is undecided, since the lowest states are too close to rank with confidence. The spins lie 8.6 Å or more apart and hardly couple, so they would be paramagnetic at all but the lowest temperatures."]}, "run_times": {"this_property": ["r²SCAN+U+rVV10 single point with electric field gradients (15 atoms, 108 k-points, spin-polarised): 21 s on 16 vCPUs (Intel Xeon).", "r²SCAN+U+rVV10 single point (15 atoms, 108 k-points, spin-polarised): 31 s on 16 vCPUs (Intel Xeon).", "Together these used 14 vCPU-minutes."]}}